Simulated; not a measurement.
{"formula": "V3Ru4Ga", "space_group": "Pmmm", "property": "Mössbauer parameters", "of": {"nucleus": "99Ru"}, "method": {"name": "r²SCAN", "program": "dft", "known_error": "In our tests its isomer shifts missed 11 measured ones by 0.06 mm/s on average, of a range of 1.9."}, "notes": ["The parameters are for atoms at rest. Velocities are for the γ ray of 89.4 keV. The coupling is eQVzz, for the excited level's tabulated quadrupole moment Q of +231 mb (Stone, IAEA, INDC(NDS)-0833, 2021). A site's number counts its element's sites in the structure's order.", "The hyperfine field rests on the calculated magnetic order, leaves out its orbital and dipolar parts, which can be as large, and isn't given as a value. In our tests on two oxides, with parallel spins, it was 0.9 and 2.9 times the measured one.", "The isomer shift is against Ru metal, from the density at the nucleus by a straight line that is fitted to the measured shifts of 11 sites. Four of those are complex ions, which we calculated in salts of our own choice. We haven't compared this nucleus's calculated couplings with measured ones.", "The gradients are those of the magnetic state, whose order, uneven filling of the orbitals or slight distortion can give a site a gradient or an asymmetry that the structure's symmetry forbids.", "The remaining notes are on the crystal's structure and ground state.", "r²SCAN can give a metal moments that are too large, or that the real one lacks, and can choose the wrong order."], "structure": {"cell": {"a": 3, "b": 4.212, "c": 8.469}, "sites": [["V", "1a", 0, 0, 0], ["V", "2r", 0, 0.5, 0.252], ["Ru", "1f", 0.5, 0.5, 0], ["Ru", "1h", 0.5, 0.5, 0.5], ["Ru", "2s", 0.5, 0, 0.2455], ["Ga", "1c", 0, 0, 0.5]], "relaxed_in": "r²SCAN", "starting_structure": "a calculated one from the Alexandria database"}, "values": {"sites": {"Ru1": {"isomer_shift_mm_per_s": 0.08, "quadrupole_coupling_mm_per_s": 0.09, "Vzz_1e21_V_per_m2": 1.22, "asymmetry": 0.62, "Vzz_axis": "along a", "contact_hyperfine_field_T": null}, "Ru2": {"isomer_shift_mm_per_s": -0.3, "quadrupole_coupling_mm_per_s": 0.25, "Vzz_1e21_V_per_m2": 3.2, "asymmetry": 0.4, "Vzz_axis": "along c", "contact_hyperfine_field_T": null}, "Ru3": {"isomer_shift_mm_per_s": -0.09, "quadrupole_coupling_mm_per_s": 0.07, "Vzz_1e21_V_per_m2": 0.85, "asymmetry": 0.12, "Vzz_axis": "along a", "contact_hyperfine_field_T": null}}, "mean_isomer_shift_mm_per_s": -0.1}, "ground_state": {"method": "r²SCAN", "program": "dft", "energy_above_hull_meV_per_atom": 42, "magnetic_order": "ferromagnetic"}, "notes_on_the_results": {"notes": ["At Ru1 the calculation gives a contact hyperfine field of −4.5 T, counted as positive along the crystal's net spin moment.", "At Ru2 the calculation gives a contact hyperfine field of −0.2 T, counted as positive along the crystal's net spin moment.", "At Ru3 the calculation gives a contact hyperfine field of −1.3 T, counted as positive along the crystal's net spin moment.", "By Löwdin's projections, Ru1's d orbitals hold 7.31 electrons, and dxy + dx²−y² − (dxz + dyz)/2 − dz² is −0.01, with z along the axis of Vzz; Ru2's d orbitals hold 7.44 electrons, and dxy + dx²−y² − (dxz + dyz)/2 − dz² is +0.13, with z along the axis of Vzz; Ru3's d orbitals hold 7.38 electrons, and dxy + dx²−y² − (dxz + dyz)/2 − dz² is 0.00, with z along the axis of Vzz. These counts move charge from anions to cations, so they compare only between sites with like neighbours, and to about 0.03 electron. A positive imbalance makes Vzz more positive, but uneven p orbitals, which aren't counted, often outweigh it."]}, "run_times": {"this_property": ["r²SCAN single point with electric field gradients, 2 runs (8 atoms, spin-polarised): 47 s (1,728 k-points) and 90 s (3,640 k-points) on 16 vCPUs (AMD EPYC).", "r²SCAN single point (8 atoms, 768 k-points, spin-polarised): 43 s on 16 vCPUs (AMD EPYC).", "Together these used 48 vCPU-minutes."]}}